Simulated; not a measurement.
{"formula": "C22H32Cl2Cu2N6O10", "space_group": "P-1", "property": "electric field gradients and quadrupole couplings", "method": {"name": "r²SCAN+rVV10", "program": "dft", "known_error": "In our tests on 74 crystals, none a known magnet or with a U, 83 quadrupole couplings lay typically 10% from the measured ones, but small ones can be far off, and in four salts with nearly degenerate d orbitals Fe's Mössbauer splittings were mostly 1.6 to 3 times too large."}, "notes": ["The gradients are for atoms at rest. Vzz is the tensor's principal value of largest size. A coupling is the size of eQVzz/h, for the isotope's tabulated quadrupole moment Q (Stone, IAEA, INDC(NDS)-0833, 2021). A site's number counts its element's sites in the structure's order.", "The gradients are those of the magnetic state, whose order, uneven filling of the orbitals or slight distortion can give a site a gradient or an asymmetry that the structure's symmetry forbids. Where it makes a site's atoms differ, the largest is given. An NQR line leaves out the hyperfine field of that order, which would split it.", "Our tests had no ²H, and no ¹⁴N in a molecule. Where water or a CH₃, NH₃ or NH₄ group turns, a measured coupling is an average, and can be far smaller.", "The remaining notes are on the crystal's structure and ground state.", "Without a U, the gap in r²SCAN+rVV10 of a compound with moments on an open d shell can be several times too narrow.", "r²SCAN+rVV10 can choose the wrong magnetic order, or give one to a crystal that really has none."], "caution": "Some of these results are doubtful; see the notes after them.", "structure": {"cell": {"a": 7.127, "b": 8.532, "c": 10.71, "alpha": 92.99, "beta": 97.91, "gamma": 93.47}, "sites": [["N", "2i", 0.0255, 0.4419, 0.1271], ["N", "2i", 0.1337, 0.1103, 0.1952], ["N", "2i", 0.2811, 0.2398, 0.4223], ["H", "2i", 0.0303, 0.2729, 0.9798], ["H", "2i", 0.0082, 0.078, 0.1392], ["H", "2i", 0.0271, 0.9932, 0.3394], ["H", "2i", 0.0713, 0.4958, 0.8325], ["H", "2i", 0.0944, 0.7935, 0.4702], ["H", "2i", 0.1834, 0.7341, 0.9525], ["H", "2i", 0.1905, 0.8858, 0.2666], ["H", "2i", 0.2239, 0.889, 0.6908], ["H", "2i", 0.2379, 0.0975, 0.1395], ["H", "2i", 0.2283, 0.6329, 0.1674], ["H", "2i", 0.2763, 0.4909, 0.0509], ["H", "2i", 0.3293, 0.0127, 0.4839], ["H", "2i", 0.412, 0.718, 0.8318], ["H", "2i", 0.417, 0.2424, 0.6043], ["H", "2i", 0.4528, 0.072, 0.3594], ["H", "2i", 0.4585, 0.4458, 0.7534], ["Cu", "2i", 0.1475, 0.3316, 0.2779], ["C", "2i", 0.0741, 0.6559, 0.983], ["C", "2i", 0.1599, 0.0034, 0.2997], ["C", "2i", 0.1653, 0.5569, 0.0856], ["C", "2i", 0.1783, 0.7206, 0.5328], ["C", "2i", 0.2116, 0.5694, 0.4829], ["C", "2i", 0.2473, 0.7711, 0.6559], ["C", "2i", 0.3107, 0.4683, 0.5676], ["C", "2i", 0.3185, 0.0762, 0.3975], ["C", "2i", 0.3407, 0.3094, 0.5315], ["C", "2i", 0.3535, 0.6748, 0.7367], ["C", "2i", 0.3813, 0.5247, 0.6921], ["O", "2i", 0.1514, 0.5326, 0.3644], ["O", "2i", 0.1949, 0.2149, 0.7928], ["O", "2i", 0.2642, 0.0128, 0.9321], ["O", "2i", 0.4141, 0.2683, 0.9796], ["O", "2i", 0.496, 0.1086, 0.8103], ["Cl", "2i", 0.3431, 0.1516, 0.8785]], "relaxed_in": "r²SCAN+rVV10", "starting_structure": "a measured one from the Crystallography Open Database"}, "values": {"sites": {"N1": {"Vzz_1e21_V_per_m2": -6.16, "asymmetry": 0.22, "isotope": "14N", "quadrupole_coupling_size_MHz": 3.04, "highest_NQR_line_MHz": 2.45}, "N2": {"Vzz_1e21_V_per_m2": -5.52, "asymmetry": 0.4, "isotope": "14N", "quadrupole_coupling_size_MHz": 2.73, "highest_NQR_line_MHz": 2.32}, "N3": {"Vzz_1e21_V_per_m2": -4.12, "asymmetry": 0.63, "isotope": "14N", "quadrupole_coupling_size_MHz": 2.03, "highest_NQR_line_MHz": 1.85}, "H1": {"Vzz_1e21_V_per_m2": 2.69, "asymmetry": 0.05, "isotope": "2H", "quadrupole_coupling_size_MHz": 0.186, "highest_NQR_line_MHz": 0.141}, "H2": {"Vzz_1e21_V_per_m2": 3.26, "asymmetry": 0.09, "isotope": "2H", "quadrupole_coupling_size_MHz": 0.225, "highest_NQR_line_MHz": 0.174}, "H3": {"Vzz_1e21_V_per_m2": 2.75, "asymmetry": 0.08, "isotope": "2H", "quadrupole_coupling_size_MHz": 0.19, "highest_NQR_line_MHz": 0.146}, "H4": {"Vzz_1e21_V_per_m2": 3.25, "asymmetry": 0.08, "isotope": "2H", "quadrupole_coupling_size_MHz": 0.225, "highest_NQR_line_MHz": 0.173}, "H5": {"Vzz_1e21_V_per_m2": 2.93, "asymmetry": 0.06, "isotope": "2H", "quadrupole_coupling_size_MHz": 0.202, "highest_NQR_line_MHz": 0.155}, "H6": {"Vzz_1e21_V_per_m2": 2.68, "asymmetry": 0.05, "isotope": "2H", "quadrupole_coupling_size_MHz": 0.185, "highest_NQR_line_MHz": 0.141}, "H7": {"Vzz_1e21_V_per_m2": 2.72, "asymmetry": 0.06, "isotope": "2H", "quadrupole_coupling_size_MHz": 0.188, "highest_NQR_line_MHz": 0.144}, "H8": {"Vzz_1e21_V_per_m2": 2.87, "asymmetry": 0.04, "isotope": "2H", "quadrupole_coupling_size_MHz": 0.198, "highest_NQR_line_MHz": 0.151}, "H9": {"Vzz_1e21_V_per_m2": 3.32, "asymmetry": 0.09, "isotope": "2H", "quadrupole_coupling_size_MHz": 0.23, "highest_NQR_line_MHz": 0.178}, "H10": {"Vzz_1e21_V_per_m2": 2.71, "asymmetry": 0.03, "isotope": "2H", "quadrupole_coupling_size_MHz": 0.187, "highest_NQR_line_MHz": 0.142}, "H11": {"Vzz_1e21_V_per_m2": 2.61, "asymmetry": 0.05, "isotope": "2H", "quadrupole_coupling_size_MHz": 0.181, "highest_NQR_line_MHz": 0.137}, "H12": {"Vzz_1e21_V_per_m2": 2.7, "asymmetry": 0.05, "isotope": "2H", "quadrupole_coupling_size_MHz": 0.187, "highest_NQR_line_MHz": 0.142}, "H13": {"Vzz_1e21_V_per_m2": 2.82, "asymmetry": 0.06, "isotope": "2H", "quadrupole_coupling_size_MHz": 0.195, "highest_NQR_line_MHz": 0.149}, "H14": {"Vzz_1e21_V_per_m2": 2.59, "asymmetry": 0.08, "isotope": "2H", "quadrupole_coupling_size_MHz": 0.179, "highest_NQR_line_MHz": 0.138}, "H15": {"Vzz_1e21_V_per_m2": 2.64, "asymmetry": 0.03, "isotope": "2H", "quadrupole_coupling_size_MHz": 0.183, "highest_NQR_line_MHz": 0.138}, "H16": {"Vzz_1e21_V_per_m2": 2.86, "asymmetry": 0.07, "isotope": "2H", "quadrupole_coupling_size_MHz": 0.198, "highest_NQR_line_MHz": 0.151}, "Cu": {"Vzz_1e21_V_per_m2": 1.73, "asymmetry": 0.54, "Vzz_axis": "at 16° to its shortest bond (to O)", "isotope": "63Cu", "quadrupole_coupling_size_MHz": 9.19, "highest_NQR_line_MHz": 4.81}, "C1": {"Vzz_1e21_V_per_m2": 2.81, "asymmetry": 0.36}, "C2": {"Vzz_1e21_V_per_m2": 2.92, "asymmetry": 0.24}, "C3": {"Vzz_1e21_V_per_m2": 2.97, "asymmetry": 0.39}, "C4": {"Vzz_1e21_V_per_m2": 1.97, "asymmetry": 0.39}, "C5": {"Vzz_1e21_V_per_m2": -2.98, "asymmetry": 0.93}, "C6": {"Vzz_1e21_V_per_m2": 3.33, "asymmetry": 0.17}, "C7": {"Vzz_1e21_V_per_m2": 1.27, "asymmetry": 0.68}, "C8": {"Vzz_1e21_V_per_m2": 2.72, "asymmetry": 0.25}, "C9": {"Vzz_1e21_V_per_m2": 3.83, "asymmetry": 0.33}, "C10": {"Vzz_1e21_V_per_m2": 2.29, "asymmetry": 0.15}, "C11": {"Vzz_1e21_V_per_m2": 3.35, "asymmetry": 0.27}, "O1": {"Vzz_1e21_V_per_m2": 12.1, "asymmetry": 0.51, "isotope": "17O", "quadrupole_coupling_size_MHz": 7.46, "highest_NQR_line_MHz": 2.14}, "O2": {"Vzz_1e21_V_per_m2": 19.6, "asymmetry": 0.02, "isotope": "17O", "quadrupole_coupling_size_MHz": 12.1, "highest_NQR_line_MHz": 3.64}, "O3": {"Vzz_1e21_V_per_m2": 19.8, "asymmetry": 0.02, "isotope": "17O", "quadrupole_coupling_size_MHz": 12.2, "highest_NQR_line_MHz": 3.67}, "O4": {"Vzz_1e21_V_per_m2": 19.5, "asymmetry": 0.03, "isotope": "17O", "quadrupole_coupling_size_MHz": 12.1, "highest_NQR_line_MHz": 3.63}, "O5": {"Vzz_1e21_V_per_m2": 19.5, "asymmetry": 0.02, "isotope": "17O", "quadrupole_coupling_size_MHz": 12.1, "highest_NQR_line_MHz": 3.63}, "Cl": {"Vzz_1e21_V_per_m2": 0.42, "asymmetry": 0.5, "isotope": "35Cl", "quadrupole_coupling_size_MHz": 0.825, "highest_NQR_line_MHz": 0.429}}}, "ground_state": {"method": "r²SCAN+rVV10", "program": "dft", "energy_above_hull_meV_per_atom": 423, "magnetic_order": "antiferromagnetic"}, "notes_on_the_results": {"notes": ["By Löwdin's projections, Cu's d orbitals hold 9.36 electrons, and dxy + dx²−y² − (dxz + dyz)/2 − dz² is +0.26, with z along the axis of Vzz. These counts move charge from anions to cations, so they compare only between sites with like neighbours, and to about 0.03 electron. A positive imbalance makes Vzz more positive, but uneven p orbitals, which aren't counted, often outweigh it.", "Where the asymmetry is near 1, Vzz's sign and axis say little."]}, "run_times": {"this_property": ["r²SCAN+rVV10 single point with electric field gradients (74 atoms, 72 k-points, spin-polarised): 9.1 min on 16 vCPUs (Intel Xeon).", "r²SCAN+rVV10 single point (74 atoms, 72 k-points, spin-polarised): 7.2 min on 16 vCPUs (Intel Xeon).", "Together these used 4.3 vCPU-hours."]}}